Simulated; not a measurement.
{"formula": "Tb5Zr3Ni16As12", "space_group": "P-62m", "property": "orbital make-up of the electronic states", "method": {"name": "r²SCAN, with Löwdin's projections of the states", "program": "our DFT code", "known_error": "In our tests on 61 crystals, our DFT code and VASP agreed within 0.05 eV on a centre and 1 point on a share nine times in ten, but another choice of orbitals often changes a share by 10 to 60% of itself, and typically moves a centre by 0.1 eV, or by 0.3 for an early metal's d and 0.7 for a metal's p."}, "notes": ["Our DFT code projects the states on free atoms' orbitals, made orthogonal by Löwdin's method, and our own script averages over energy, so counts and shares are approximate.", "A shell's centre is the mean energy of the middle 80% of its filled states, over all its element's atoms, and its marks are the means around their 10% and 90% points. Its count includes its share of the bonds, so a formally empty shell has one too.", "Energies are from the Fermi level, and states are counted down to −12 eV, or −17 for Tb 5d, Zr 4d, As 4s and As 4p. A shell may have gaps between its marks, so its centre is a mean and needn't be a level. Weight in a distant band can pull a mark far out, and the centre too.", "Densities of states are of both spins, and are converged to about 5%, except beside narrow peaks and in dips. Those at the Fermi level are averaged over about 0.1 eV, so beside a steep edge they take in its tail.", "The rest of the states lies in shells that aren't named, such as most elements' outer s, or in no orbital, as between the atoms. Most metals' empty p shells aren't projected on, so their neighbours' counts and shares take in part of that weight.", "The d shell of Tb is wide enough to take in part of the neighbours' states, so its weight in the filled states and at the Fermi level can be too high.", "The remaining notes are on the crystal's structure and ground state.", "Tb is calculated as trivalent, with its 4f electrons held in the core, so their moment and levels are left out. Its PAW file is pslibrary's, regenerated with an added f projector that was set by agreement with VASP."], "values": {"filled_shells": {"Tb 5d": {"electrons_per_atom": 2.4, "centre_eV": -3.21, "lower_mark_eV": null, "upper_mark_eV": -0.6}, "Zr 4d": {"electrons_per_atom": 3.3, "centre_eV": -3.12, "lower_mark_eV": null, "upper_mark_eV": -0.6}, "Ni 3d": {"electrons_per_atom": 8.9, "centre_eV": -2.09, "lower_mark_eV": -3.9, "upper_mark_eV": -0.8}, "As 4s": {"electrons_per_atom": 1.5, "centre_eV": -12.41, "lower_mark_eV": -13.1, "upper_mark_eV": -9.5}, "As 4p": {"electrons_per_atom": 3.9, "centre_eV": -4.69, "lower_mark_eV": -6.5, "upper_mark_eV": -1.7}}, "states_at_the_fermi_level_per_eV_per_atom": 0.5, "mean_states_per_eV_per_atom_in_ranges_from_the_fermi_level": {"−1.5 to 0 eV": 0.86, "−0.3 to 0 eV": 0.45, "0 to 0.3 eV": 0.52, "0 to 1.5 eV": 0.34}, "shares_at_the_fermi_level_percent": {"Ni 3d": 58, "As 4p": 18, "Zr 4d": 11, "Tb 5d": 8, "As 4s": 1, "the rest": 4}, "states_at_the_fermi_level_per_eV_per_atom_of_its_element": {"Tb 5d": 0.3, "Zr 4d": 0.68, "Ni 3d": 0.64, "As 4s": 0.013, "As 4p": 0.27}}, "structure": {"cell": {"a": 12.675, "c": 3.919}, "sites": [["Tb", "2c", "1/3", "2/3", 0], ["Tb", "3g", 0.1861, 0, 0.5], ["Zr", "3f", 0.5677, 0, 0], ["Ni", "1a", 0, 0, 0], ["Ni", "3g", 0.7249, 0, 0.5], ["Ni", "6j", 0.185, 0.8079, 0], ["Ni", "6k", 0.1201, 0.4856, 0.5], ["As", "3f", 0.3587, 0, 0], ["As", "3f", 0.8218, 0, 0], ["As", "6k", 0.1735, 0.6965, 0.5]], "relaxed_in": "r²SCAN", "starting_structure": "a calculated one from the Materials Project"}, "ground_state": {"method": "r²SCAN", "program": "our DFT code", "energy_above_hull_meV_per_atom": 0, "magnetic_order_without_4f_moments": "none"}, "notes_on_the_results": {"notes": ["Part of Tb 5d lies far down, among the s bands, which pull its lower mark down to −9.5 eV, so that isn't given as a value.", "Part of Zr 4d lies far down, among the s bands, which pull its lower mark down to −8.1 eV, so that isn't given as a value.", "Within 1.5 eV of the Fermi level the density of states, per eV and atom and averaged over about 0.1 eV, is highest (1.77) at the lower end of that range. Within 1.5 eV of the Fermi level it is lowest (0.19) at +0.65 eV."]}, "run_times": {"this_property": ["Our DFT code, r²SCAN single point with density of states (36 atoms, 144 k-points, 612-point k-mesh for the density of states): 7.0 min on 16 vCPUs (Intel Xeon)."]}}